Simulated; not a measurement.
{"formula": "Hg5Te4S", "space_group": "R3m", "property": "orbital make-up of the electronic states", "method": {"name": "r²SCAN+rVV10, with Löwdin's projections of the states", "program": "our DFT code", "known_error": "In our tests on 61 crystals, our DFT code and VASP agreed within 0.05 eV on a centre and 1 point on a share nine times in ten, but another choice of orbitals often changes a share by 10 to 60% of itself, and typically moves a centre by 0.1 eV, or by 0.3 for an early metal's d and 0.7 for a metal's p."}, "notes": ["Our DFT code projects the states on free atoms' orbitals, made orthogonal by Löwdin's method, and our own script averages over energy, so counts and shares are approximate.", "A shell's centre is the mean energy of the middle 80% of its filled states, over all its element's atoms, and its marks are the means around their 10% and 90% points. Its count includes its share of the bonds, so a formally empty shell has one too.", "Energies are from the Fermi level, and states are counted down to −17 eV. A shell may have gaps between its marks, so its centre is a mean and needn't be a level. Weight in a distant band can pull a mark far out, and the centre too.", "Densities of states are of both spins, and are converged to about 5%, except beside narrow peaks and in dips. Those at the Fermi level are averaged over about 0.1 eV, so beside a steep edge they take in its tail.", "The rest of the states lies in shells that aren't named, such as most elements' outer s, or in no orbital, as between the atoms. Most metals' empty p shells aren't projected on, so their neighbours' counts and shares take in part of that weight.", "These states are calculated without spin–orbit coupling, which would split Hg 5d and Te 5p."], "caution": "The crystal's structure or ground state is in some doubt; see the notes after the results.", "structure": {"cell": {"a": 4.53, "c": 55.433}, "sites": [["Hg", "3a", 0, 0, 0], ["Hg", "3a", 0, 0, 0.1949], ["Hg", "3a", 0, 0, 0.3904], ["Hg", "3a", 0, 0, 0.5973], ["Hg", "3a", 0, 0, 0.7925], ["Te", "3a", 0, 0, 0.1443], ["Te", "3a", 0, 0, 0.5467], ["Te", "3a", 0, 0, 0.742], ["Te", "3a", 0, 0, 0.9489], ["S", "3a", 0, 0, 0.3444]], "relaxed_in": "r²SCAN+rVV10", "starting_structure": "a calculated one from the Alexandria database"}, "values": {"filled_shells": {"Hg 5d": {"electrons_per_atom": 10.0, "centre_eV": -7.11, "lower_mark_eV": -7.5, "upper_mark_eV": -6.1}, "Te 5s": {"electrons_per_atom": 1.9, "centre_eV": -11.42, "lower_mark_eV": -12.0, "upper_mark_eV": -6.9}, "Te 5p": {"electrons_per_atom": 4.8, "centre_eV": -2.57, "lower_mark_eV": -6.4, "upper_mark_eV": -0.9}, "S 3p": {"electrons_per_atom": 5.0, "centre_eV": -3.04, "lower_mark_eV": -6.6, "upper_mark_eV": -1.3}}, "states_at_the_fermi_level_per_eV_per_atom": 0.024, "mean_states_per_eV_per_atom_in_ranges_from_the_fermi_level": {"−1.5 to 0 eV": 0.47, "−0.3 to 0 eV": 0.077, "0 to 0.3 eV": 0.018, "0 to 1.5 eV": 0.1}, "shares_at_the_fermi_level_percent": {"Te 5p": 83, "Hg 5d": 9, "S 3p": 2, "the rest": 6}, "states_at_the_fermi_level_per_eV_per_atom_of_its_element": {"Hg 5d": 0.004, "Te 5s": 0.0, "Te 5p": 0.05, "S 3p": 0.006}}, "ground_state": {"method": "r²SCAN+rVV10", "program": "our DFT code", "energy_above_hull_meV_per_atom": 34, "magnetic_order": "none"}, "notes_on_the_results": {"notes": ["Within 1.5 eV of the Fermi level the density of states, per eV and atom and averaged over about 0.1 eV, is highest (0.86) at −1.35 eV. Within 1.5 eV of the Fermi level it is lowest (0.017) at +0.10 eV.", "The remaining notes are on the crystal's structure and ground state.", "The ground state's bands, in r²SCAN+rVV10, touch or overlap only slightly, and that functional can close a real gap."]}, "run_times": {"this_property": ["Our DFT code, r²SCAN+rVV10 single point with density of states (10 atoms, 9×9×9 k-mesh, 17×17×17 k-mesh for the density of states): 2.2 min on 16 vCPUs (AMD EPYC)."]}}